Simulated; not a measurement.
{"formula": "CuGaTe2", "space_group": "I-42d", "property": "the band gap in LAK, TASK, mTASK or HLE17, semilocal stand-ins for a hybrid", "method": {"name": "a meta-GGA made for gaps, starting from the crystal as relaxed in r²SCAN+rVV10", "program": "VASP 6.6.1", "settings": {"functional": "HLE17"}, "run_in": "HLE17", "in_general": "Each meta-GGA is self-consistent on the ground state's structure and magnetic order, without spin–orbit coupling. In our tests against measured gaps, mean errors for s–p semiconductors and wide-gap insulators were: TASK +0.1 and −0.5 eV, mTASK +0.4 and +0.5, LAK −0.2 and −2.4, HLE17 −0.3 and −1.7, and r²SCAN −0.6 and −2.5. All were low for oxides with empty d shells, and TASK averaged −0.7 in oxides and fluorides. VASP gives the levels, and our own scripts find the band edges. Any check in GPAW calls Libxc through a wrapper of our own for LAK and HLE17, and makes some of its PAW files afresh.", "caveats": ["HLE17's authors scaled its exchange and correlation empirically, partly to match semiconductors' measured band gaps, and this crystal may have been among those used."]}, "structure": {"cell": {"a": 6.002, "c": 11.954}, "sites": [["Cu", "4a", 0, 0, 0], ["Ga", "4b", 0, 0, 0.5], ["Te", "8d", 0.2382, 0.25, 0.125]], "relaxed_in": "r²SCAN+rVV10", "starting_structure": "a calculated one from the Materials Project"}, "values": {"band_gap_in_HLE17_in_eV": 0.76, "excess_of_the_least_direct_gap_over_the_band_gap_in_HLE17_in_eV": 0}, "notes_on_the_results": {"notes": ["Band gap in HLE17, by VASP, on the structure that r²SCAN+rVV10 gave: 0.76 eV, direct, at Γ.", "Band gap in r²SCAN+rVV10 itself, by our DFT code in the ground state: 0.78 eV, direct, at Γ."]}, "run_times": {"this_calculation": ["VASP, HLE17 ground state and band-edge search (8 atoms, 5×5×5 k-mesh): 3.8 min on 16 vCPUs (AMD EPYC)."]}}